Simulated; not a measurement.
{"material": "amorphous SiO₂/largely crystalline HfO₂ with an oxide layer of 75% Be and 25% Ca", "family": "dipole layers between amorphous silica and largely crystalline hafnia", "design": {"dopant": "Be", "codopant": "Ca", "share": 25}, "added_cations_1e14_per_cm2": {"Be": 5.44, "Ca": 1.81}, "method": "Learned potentials made this structure. NEP89 quenched the two films, and PET-MAD relaxed them, and then, with every mass set to 25 u, melted the middle of the stack at 5000 K, held it at 3200 K for 4.5 ps, cooled it to 1400 K in 9 ps and then to 100 K, and relaxed it. r²SCAN at 500 eV (PAW, Γ point, dipole correction) then relaxed it for up to 12 steps, towards 0.12 eV/Å. Atoms tagged 0 stayed where the potentials put them, and those tagged 2 moved as one body. The undoped stacks' and crystalline oxides' values were calculated beforehand in the DFT code, with the same PAW files. A threshold shift is the vacuum step of a blank, which is the same stack with a layer of HfO₂, less this stack's.", "check_against_measurements": "This method missed its check: for six elements, differences between mean shifts were 0.32 V off, where 0.25 was allowed and predicting no change gives 0.44. That supports a large change's direction, and not its size. The other quantities are unchecked. No measured shift was compared for Be. No measured shift was compared for Ca.", "limits": "There is no silicon channel, gate metal or fixed charge, and the layer was put at the interface by hand. The potentials have no explicit long-range electrostatics. PET-MAD's energies favour large dipoles more than r²SCAN's do, so it probably exaggerates differences between layers. The slab's free faces can set its gap. The melt's height is fixed by an assumed volume for each oxide, which the added thickness mostly repeats.", "note": "This is one small glass. Its step scatters from glass to glass by 0.6 to 1.2 V, depending on the layer, so only the mean of many is a prediction. A state's shares are as the DFT code divides it among the atoms, and another division would give other shares.", "zero_of_the_shifts": "The blank only adds HfO₂ to HfO₂, which should shift nothing, yet its vacuum step lies 0.26 ± 0.05 V from that of the stack with no layer, for an unknown cause. So the zero of these shifts is unsure by about that much, and those from the blank were mostly more negative than the measured ones. This layer's mean shift is negative from the blank and positive from the stack with no layer, so the calculation doesn't show which way it moves a threshold.", "threshold_shift_of_all_cells_V": {"mean": -0.222, "standard_error": 0.069, "cells": 128, "mean_from_the_stack_with_no_layer": 0.042}, "r2SCAN": {"vacuum_step_hafnia_less_silica_eV": -1.176, "slab_gap_eV": 4.46, "highest_filled_state_shares": {"O": 0.94, "Si": 0.0, "Hf": 0.04, "Ca": 0.0, "Be": 0.02}, "lowest_empty_state_shares": {"O": 0.39, "Si": 0.0, "Hf": 0.6, "Ca": 0.0, "Be": 0.0}, "threshold_shift_V": -0.09, "largest_force_left_eV_per_angstrom": 0.046, "dopants": {"Be": {"effective_coordination_number": 3.13, "oxygen_bond_angstrom": 1.582, "share_of_its_oxygens_on_Si": 0.69, "share_of_its_oxygens_on_Hf": 0.31}, "Ca": {"effective_coordination_number": 4.53, "oxygen_bond_angstrom": 2.323, "share_of_its_oxygens_on_Si": 0.64, "share_of_its_oxygens_on_Hf": 0.64}}, "Si_O_Si_bridges": 38, "oxygens_on_one_Si": 20, "O_O_bonds": 0}, "structure_from_the_learned_potentials": {"cell_angstrom": [10.5, 10.5, 28.0], "elements": "O O Si O O O O O O Si Si O Si Si Si O O O Si O O O Si O O O Si Si O O Si O O O Si O Si O O Si O O O O O Si O Si O Si Si O O Si Si Si O O O O O Si O O O O Si Si O O O O Hf O O Hf Hf O O Hf O O O Hf O O O O O O O O O Hf O O O Hf Hf O O Hf O Hf O O Hf O Hf O Hf O O O Hf O Hf Hf O O O O O Hf Hf O Hf Hf Hf Hf O O O O O O Hf O O O O Hf O O Ca O Be Ca Be Be O O Be O O O O O Be Be", "tags": "0111101110000010111110111110000101101110001000100110001101101110110101012112212111112221121122221122211112222121211112222211211211111122112222221111111111111111", "positions_angstrom": [[4.499, 5.243, 8.171], [2.026, 2.648, 9.784], [6.01, 4.986, 11.803], [2.56, 2.903, 14.756], [0.888, 8.402, 10.287], [5.368, 9.921, 8.0], [2.568, 8.435, 12.192], [9.747, 10.354, 9.99], [9.697, 5.29, 11.296], [0.792, 3.009, 8.821], [7.914, 2.068, 6.547], [8.447, 5.785, 8.68], [2.76, 0.124, 5.806], [0.438, 2.083, 6.036], [8.595, 6.093, 10.291], [2.792, 8.955, 5.393], [9.738, 6.872, 13.356], [8.911, 7.691, 10.328], [9.78, 5.324, 12.943], [4.807, 4.951, 10.729], [7.26, 8.052, 13.277], [0.823, 3.657, 5.652], [2.434, 8.143, 10.613], [6.156, 0.93, 9.966], [7.245, 5.72, 11.072], [8.413, 1.402, 11.551], [2.161, 2.043, 11.299], [3.788, 9.513, 8.194], [1.086, 4.467, 8.102], [6.609, 2.054, 5.542], [2.963, 7.455, 6.224], [2.922, 6.668, 10.124], [4.731, 3.863, 5.916], [5.905, 1.043, 12.44], [4.406, 6.08, 9.606], [4.02, 1.155, 5.388], [2.235, 4.065, 13.651], [1.914, 7.444, 18.526], [5.223, 9.241, 11.808], [8.201, 5.135, 7.223], [9.337, 1.757, 5.794], [6.716, 5.608, 6.654], [0.613, 1.418, 11.665], [8.079, 3.522, 7.251], [2.84, 0.066, 7.426], [6.01, 0.874, 8.416], [3.042, 5.422, 13.828], [5.057, 2.26, 6.074], [9.622, 5.495, 6.453], [9.764, 1.358, 10.682], [6.395, 2.263, 13.347], [3.342, 8.028, 7.701], [1.396, 0.926, 5.346], [5.08, 5.308, 6.641], [8.836, 8.214, 13.483], [1.965, 4.058, 17.657], [7.493, 1.018, 7.737], [3.339, 1.011, 11.44], [6.504, 3.542, 12.361], [1.676, 6.366, 6.241], [5.371, 7.366, 9.73], [3.14, 8.865, 13.664], [9.928, 2.644, 9.674], [4.261, 6.503, 5.843], [3.499, 9.237, 9.826], [5.581, 5.751, 13.162], [0.707, 5.04, 6.59], [9.904, 8.914, 10.727], [0.707, 1.94, 7.618], [2.367, 3.376, 12.207], [5.08, 1.998, 7.687], [5.576, 0.011, 15.765], [9.031, 4.783, 21.115], [9.047, 7.668, 18.668], [8.368, 0.369, 16.427], [3.78, 2.196, 22.22], [7.28, 2.197, 22.222], [0.109, 7.532, 16.73], [5.528, 6.145, 22.595], [1.822, 8.708, 16.765], [5.313, 7.506, 18.733], [7.098, 8.384, 17.111], [8.964, 5.08, 19.001], [9.065, 9.055, 16.968], [0.276, 8.92, 20.839], [9.032, 3.341, 22.644], [3.779, 8.919, 20.836], [3.3, 4.805, 17.122], [10.456, 2.062, 15.269], [3.783, 6.197, 20.637], [9.569, 9.201, 12.324], [8.963, 10.37, 18.972], [7.274, 8.918, 20.837], [9.024, 10.032, 21.122], [7.277, 6.199, 20.637], [9.025, 0.897, 22.594], [5.829, 4.849, 19.021], [0.104, 6.383, 18.438], [5.527, 10.035, 21.125], [7.284, 3.669, 20.828], [2.028, 3.338, 22.638], [0.163, 1.055, 18.535], [5.112, 10.22, 18.807], [9.813, 3.75, 15.481], [7.249, 5.592, 17.054], [0.28, 6.2, 20.635], [5.532, 4.785, 21.113], [5.528, 0.9, 22.601], [0.276, 7.442, 22.225], [7.975, 3.365, 16.321], [3.778, 7.443, 22.225], [1.952, 10.469, 19.061], [9.023, 8.587, 22.649], [6.794, 1.889, 18.197], [7.507, 3.809, 18.29], [1.856, 4.956, 19.047], [6.874, 1.492, 16.17], [0.278, 2.196, 22.219], [2.027, 6.143, 22.591], [3.782, 3.667, 20.827], [2.028, 0.896, 22.592], [0.275, 0.948, 20.636], [3.728, 7.742, 16.819], [7.179, 6.798, 18.587], [7.274, 7.443, 22.226], [1.844, 2.467, 18.042], [3.792, 1.392, 15.303], [2.027, 10.03, 21.12], [5.214, 9.066, 17.183], [3.649, 6.367, 18.421], [8.671, 4.609, 13.911], [9.139, 2.387, 18.786], [4.414, 2.137, 17.032], [3.17, 10.409, 16.75], [3.785, 0.948, 20.638], [2.027, 8.586, 22.648], [3.596, 1.038, 18.481], [0.358, 10.14, 17.074], [7.275, 0.949, 20.638], [0.28, 3.668, 20.825], [5.525, 8.59, 22.654], [2.031, 4.782, 21.113], [9.028, 6.145, 22.593], [5.53, 3.343, 22.64], [6.671, 4.944, 15.018], [7.693, 1.844, 14.201], [5.04, 8.653, 10.446], [9.536, 0.604, 13.924], [6.933, 1.055, 11.214], [4.49, 0.241, 12.182], [9.154, 8.967, 14.866], [0.55, 4.602, 16.945], [5.802, 8.379, 12.975], [2.013, 8.66, 14.785], [3.678, 10.417, 13.724], [5.394, 2.588, 14.61], [4.46, 7.867, 13.862], [0.574, 4.534, 13.704], [4.214, 6.312, 13.606], [7.968, 1.217, 19.062]]}, "structure_after_r2SCAN": {"cell_angstrom": [10.5, 10.5, 28.0], "elements": "O O Si O O O O O O Si Si O Si Si Si O O O Si O O O Si O O O Si Si O O Si O O O Si O Si O O Si O O O O O Si O Si O Si Si O O Si Si Si O O O O O Si O O O O Si Si O O O O Hf O O Hf Hf O O Hf O O O Hf O O O O O O O O O Hf O O O Hf Hf O O Hf O Hf O O Hf O Hf O Hf O O O Hf O Hf Hf O O O O O Hf Hf O Hf Hf Hf Hf O O O O O O Hf O O O O Hf O O Ca O Be Ca Be Be O O Be O O O O O Be Be", "tags": "0111101110000010111110111110000101101110001000100110001101101110110101012112212111112221121122221122211112222121211112222211211211111122112222221111111111111111", "positions_angstrom": [[4.499, 5.243, 8.171], [2.057, 2.581, 9.704], [6.121, 5.136, 11.693], [2.689, 3.118, 14.529], [0.96, 8.458, 10.285], [5.368, 9.921, 8.0], [2.681, 8.552, 12.177], [9.902, 10.481, 9.881], [9.801, 5.545, 11.203], [0.792, 3.009, 8.821], [7.914, 2.068, 6.547], [8.447, 5.785, 8.68], [2.76, 0.124, 5.806], [0.438, 2.083, 6.036], [8.653, 6.272, 10.215], [2.792, 8.955, 5.393], [9.914, 7.128, 13.315], [8.966, 7.868, 10.14], [9.896, 5.593, 12.836], [4.91, 5.016, 10.65], [7.376, 8.141, 13.305], [0.823, 3.657, 5.652], [2.501, 8.202, 10.621], [6.164, 0.928, 9.966], [7.324, 5.986, 11.054], [8.464, 1.418, 11.497], [2.215, 2.133, 11.258], [3.788, 9.513, 8.194], [1.086, 4.467, 8.102], [6.609, 2.054, 5.542], [2.963, 7.455, 6.224], [2.973, 6.721, 10.138], [4.731, 3.863, 5.916], [6.018, 1.218, 12.447], [4.44, 6.146, 9.568], [4.02, 1.155, 5.388], [2.311, 4.272, 13.451], [2.037, 7.891, 18.398], [5.377, 9.361, 11.756], [8.201, 5.135, 7.223], [9.337, 1.757, 5.794], [6.716, 5.608, 6.654], [0.663, 1.518, 11.678], [8.079, 3.522, 7.251], [2.84, 0.066, 7.426], [6.01, 0.874, 8.416], [3.075, 5.65, 13.596], [5.057, 2.26, 6.074], [9.622, 5.495, 6.453], [9.827, 1.426, 10.666], [6.58, 2.508, 13.224], [3.342, 8.028, 7.701], [1.396, 0.926, 5.346], [5.08, 5.308, 6.641], [8.951, 8.441, 13.418], [2.047, 4.532, 17.53], [7.493, 1.018, 7.737], [3.416, 1.144, 11.472], [6.691, 3.695, 12.14], [1.676, 6.366, 6.241], [5.39, 7.446, 9.674], [3.283, 9.03, 13.622], [9.946, 2.741, 9.698], [4.261, 6.503, 5.843], [3.534, 9.299, 9.824], [5.635, 5.878, 13.038], [0.707, 5.04, 6.59], [9.981, 9.039, 10.621], [0.707, 1.94, 7.618], [2.363, 3.568, 12.01], [5.08, 1.998, 7.687], [5.748, 0.46, 15.705], [9.085, 5.344, 20.974], [9.172, 8.17, 18.55], [8.568, 0.804, 16.275], [3.833, 2.757, 22.079], [7.333, 2.758, 22.081], [0.216, 7.948, 16.606], [5.582, 6.706, 22.454], [1.948, 9.106, 16.683], [5.424, 8.031, 18.659], [7.206, 8.887, 17.021], [9.002, 5.605, 18.855], [9.193, 9.475, 16.84], [0.329, 9.48, 20.698], [9.086, 3.902, 22.503], [3.833, 9.48, 20.695], [3.383, 5.253, 16.983], [10.582, 2.431, 15.332], [3.837, 6.758, 20.496], [9.604, 9.367, 12.192], [9.024, 10.9, 18.842], [7.327, 9.479, 20.696], [9.078, 10.592, 20.981], [7.331, 6.76, 20.496], [9.078, 1.458, 22.453], [5.826, 5.383, 18.868], [0.209, 6.849, 18.311], [5.581, 10.596, 20.984], [7.337, 4.23, 20.687], [2.082, 3.899, 22.497], [0.216, 1.546, 18.362], [5.203, 10.75, 18.714], [9.942, 4.132, 15.378], [7.298, 6.089, 16.928], [0.333, 6.76, 20.494], [5.586, 5.346, 20.972], [5.582, 1.461, 22.46], [0.33, 8.003, 22.084], [8.075, 3.848, 16.189], [3.831, 8.004, 22.084], [2.002, 10.993, 18.925], [9.077, 9.148, 22.508], [6.871, 2.384, 18.028], [7.558, 4.312, 18.148], [1.929, 5.442, 18.906], [7.078, 1.928, 16.03], [0.331, 2.757, 22.078], [2.081, 6.704, 22.45], [3.835, 4.228, 20.686], [2.081, 1.457, 22.451], [0.329, 1.509, 20.494], [3.881, 8.153, 16.713], [7.293, 7.319, 18.452], [7.328, 8.004, 22.085], [1.912, 2.954, 17.937], [3.984, 1.7, 15.17], [2.081, 10.591, 20.979], [5.305, 9.54, 17.13], [3.818, 6.801, 18.291], [8.763, 4.912, 13.778], [9.194, 2.911, 18.648], [4.423, 2.587, 16.865], [3.327, 10.78, 16.655], [3.839, 1.509, 20.496], [2.081, 9.147, 22.506], [3.654, 1.528, 18.346], [0.48, 10.54, 16.968], [7.328, 1.51, 20.497], [0.333, 4.229, 20.684], [5.578, 9.151, 22.513], [2.085, 5.343, 20.972], [9.082, 6.706, 22.452], [5.584, 3.904, 22.499], [6.86, 5.459, 14.879], [7.908, 2.172, 14.066], [5.128, 8.748, 10.405], [9.755, 0.913, 13.898], [6.98, 1.096, 11.189], [4.613, 0.39, 12.178], [9.256, 9.291, 14.747], [0.631, 5.054, 16.812], [5.926, 8.505, 12.936], [2.121, 8.926, 14.715], [3.876, 10.554, 13.684], [5.59, 2.905, 14.476], [4.582, 8.001, 13.812], [0.66, 4.748, 13.576], [4.292, 6.475, 13.47], [8.043, 1.747, 18.932]]}, "run_times": ["melt and quench of 2 cells with the learned potential PET-MAD, 64 runs (160 atoms): 3,147 to 11,234 s each on 4 vCPUs (AMD EPYC, Intel Xeon).", "r²SCAN relaxation, 128 runs (160 atoms): 100 to 1,109 s each on 16 vCPUs (AMD EPYC, Intel Xeon).", "HSE06 single point, 4 runs (160 atoms): 388 to 697 s each on 16 vCPUs (AMD EPYC, Intel Xeon)."]}